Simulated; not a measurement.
{"formula": "YSc3Zn4", "space_group": "P4/mmm", "property": "plasma frequency and Fermi velocity", "method": {"name": "r²SCAN", "program": "The DFT code and BoltzTraP2 26.3.1", "known_error": "In our tests on 28 metals, its plasma frequencies missed the measured ones by 13% in the median and were mostly too high, most of all in the magnets Fe and FeSn, at 1.7 and 2.6 times the measured."}, "notes": ["BoltzTraP2 interpolated the bands from 825 irreducible k-points. The sums over the Fermi surface are at 300 K, without spin–orbit coupling. The plasma frequency is Drude's, unscreened. All electrons are taken to have one mean free path λ, which isn't calculated. Correlations that make electrons heavier are left out."], "structure": {"cell": {"a": 4.794, "c": 6.795}, "sites": [["Y", "1a", 0, 0, 0], ["Sc", "1b", 0, 0, 0.5], ["Sc", "1c", 0.5, 0.5, 0], ["Sc", "1d", 0.5, 0.5, 0.5], ["Zn", "4i", 0, 0.5, 0.2669]], "relaxed_in": "r²SCAN", "starting_structure": "a calculated one from the Alexandria database"}, "values": {"plasma_frequency_eV": 3.84, "rms_fermi_velocity_1e5_m_per_s": 3.71, "resistivity_times_mean_free_path_1e-16_ohm_m2": 13.3, "lowest_plasma_frequency_eV": 3.4, "highest_plasma_frequency_eV": 4.04, "resistivity_times_mean_free_path_along_best_axis_1e-16_ohm_m2": 12.4, "resistivity_times_mean_free_path_along_worst_axis_1e-16_ohm_m2": 15.3}, "ground_state": {"method": "r²SCAN", "program": "dft", "energy_above_hull_meV_per_atom": 14, "magnetic_order": "none"}, "notes_on_the_results": {"notes": ["The plasma frequency is 4.04 eV in the ab plane and 3.40 along c, with a root mean square of 3.84. On their own k-mesh, these sums have 0.80 states per eV and atom at the Fermi level.", "The resistivity times λ is 12.4 × 10⁻¹⁶ Ω m² in the ab plane and 15.3 along c, with a harmonic mean of 13.3."]}, "run_times": {"this_property": ["r²SCAN single point with band energies, 2 runs (8 atoms, 256 k-points): 15 s (bands at 60 k-points) and 15 s (bands at 144 k-points) on 4 vCPUs (AMD EPYC).", "r²SCAN single point with band energies, 5 runs (8 atoms, 256 k-points): from 8 s (bands at 320 k-points) to 12 s (bands at 825 k-points) on 16 vCPUs (AMD EPYC), summing to 48 s.", "BoltzTraP2, band interpolation and Boltzmann transport, 4 runs (8 atoms): from 3 s (5 bands, 60 irreducible k-points) to 7 s (8 bands, 825 irreducible k-points) on 4 vCPUs (AMD EPYC), summing to 19 s.", "Together these used 16 vCPU-minutes."]}}